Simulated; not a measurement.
{"formula": "CoMnAlO4", "space_group": "P4_122", "property": "lattice thermal conductivity", "of": {"temperature_K": 600}, "method": {"name": "the phonons' Boltzmann equation with three-phonon, four-phonon and isotope scattering but none by spins, and wave-like tunnelling between branches, on forces from r²SCAN+U", "program": "The DFT code, phono3py 4.13 and FourPhonon 1.3, with our own scripts for the force constants", "known_error": "In our test of r²SCAN near 300 K on 44 crystals that are bonded in three dimensions, it lay typically 13% above single crystals' measured values and 50% above polycrystals', and one in ten was off by a factor of 2. None of those was a metal or a magnet, or held hydrogen."}, "notes": ["The crystal is taken as perfectly ordered, and any mixing of its elements on one kind of site, as in a solid solution, would usually lower the conductivity, and greatly if their masses differ widely.", "The conductivity is a mean over directions, for the perfect lattice as it is at 0 K, whether or not that survives to this temperature.", "The force constants were fitted to the forces in 50 randomly displaced supercells, with Born charges found by perturbation theory with PBEsol+U, on the crystal as relaxed in that, with a U of 3.32 eV on Co and 3.9 eV on Mn.", "The forces are those of the ferrimagnetic state that was calculated, at 0 K. Heat that the spins carry is left out, and so is their scattering of phonons. That scattering would lower the lattice's part, above all where the spins are disordered. In our test at 300 K, MnF₂, MnO and MnTe, and NiO and Fe₂O₃ with a U, came out at 0.7 to 1.4 times their measured conductivities, but Cr₂O₃ at 3.4 times.", "The strongest bonds set the cubic forces' share, which says little of a loosely held atom.", "The carriers' medians are weighted by the heat that each mode carries, and that of the free path needn't be the product of the other two. These medians follow whichever modes still carry the heat, so more scattering can raise them.", "Branches are counted from the lowest at each wavevector.", "The phonons' mesh has 245 wavevectors, and a listed mode's share of the heat is that of all its equivalent wavevectors together. The modes nearest Γ also stand for the longer waves that the mesh misses, so their shares, and those of the lowest frequencies, depend on the mesh.", "Tunnelling between branches is in the conductivity, and is left out of the shares of the heat and of the medians.", "An element's sites are numbered in the order in which the structure lists them.", "The heat capacity and the diffusivity too are the vibrations' alone.", "Wavevectors q are in the reciprocal axes of the conventional cell.", "The remaining notes are on the crystal's structure and ground state.", "In our tests on oxides, the gap in r²SCAN with a U missed measured ones by 0.5 eV on average, and was about as often too wide as too narrow.", "r²SCAN+U can choose the wrong magnetic order, or give one to a crystal that really has none."], "structure": {"cell": {"a": 5.731, "c": 8.635}, "sites": [["Co", "4c", 0.2484, 0.2484, 0.375], ["Mn", "4a", 0, 0.2575, 0], ["Al", "4b", 0.5, 0.2561, 0], ["O", "8d", 0.0379, 0.2567, 0.749], ["O", "8d", 0.2587, 0.4819, 0.9788]], "relaxed_in": "r²SCAN+U (U = 2.3 eV on Co and 1.7 eV on Mn)", "starting_structure": "a calculated one from the Open Quantum Materials Database"}, "values": {"conductivity_W_per_m_K": 7.3, "conductivity_by_axis_W_per_m_K": {"a": 7.6, "b": 7.6, "c": 6.7}, "isotopically_pure_conductivity_W_per_m_K": 7.3, "conductivity_in_100_nm_grains_W_per_m_K": 5.2, "conductivity_by_axis_within_one_100_nm_grain_W_per_m_K": {"a": 5.5, "b": 5.5, "c": 4.6}, "frequency_below_which_heat_is_carried_in_100_nm_grains_cm-1": {"50%": 98, "90%": 225}, "percent_of_heat_by_the_lowest_three_branches_in_100_nm_grains": 70, "lattice_thermal_diffusivity_mm2_per_s": 1.9, "isochoric_heat_capacity_MJ_per_m3_K": 3.74, "heat_carriers": {"median_free_path_nm": 34, "median_speed_km_per_s": 4.4, "median_lifetime_ps": 6.7, "percent_of_heat_capacity_that_carries_half_the_heat": 0.5}, "frequency_below_which_heat_is_carried_cm-1": {"50%": 84, "90%": 159}, "percent_of_heat_by_frequency_cm-1": {"0 to 50": 21, "50 to 100": 44, "100 to 150": 25, "150 to 200": 3, "200 to 250": 2, "250 to 300": 2, "over 300": 4}, "percent_of_heat_by_branch": {"1": 21, "2": 33, "3": 24, "4": 6, "5": 3, "6": 2, "7 to 84": 11}, "modes_that_carry_the_most_heat": [{"branch": 3, "at": "q = (1/7, 0, 0)", "equivalent_wavevectors": 4, "frequency_cm-1": 69, "speed_km_per_s": 7.9, "lifetime_ps": 15, "percent_of_heat": 6.7}, {"branch": 2, "at": "q = (1/7, 0, 0)", "equivalent_wavevectors": 4, "frequency_cm-1": 39, "speed_km_per_s": 4.6, "lifetime_ps": 41, "percent_of_heat": 6.3}, {"branch": 3, "at": "q = (1/7, 0, 1/5)", "equivalent_wavevectors": 8, "frequency_cm-1": 92, "speed_km_per_s": 7.8, "lifetime_ps": 7.5, "percent_of_heat": 5.4}, {"branch": 2, "at": "q = (1/7, 1/7, 1/5)", "equivalent_wavevectors": 8, "frequency_cm-1": 68, "speed_km_per_s": 4.7, "lifetime_ps": 15, "percent_of_heat": 3.5}, {"branch": 1, "at": "q = (0, 0, 1/5)", "equivalent_wavevectors": 2, "frequency_cm-1": 34, "speed_km_per_s": 4.4, "lifetime_ps": 52, "percent_of_heat": 3.3}, {"branch": 2, "at": "q = (0, 0, 1/5)", "equivalent_wavevectors": 2, "frequency_cm-1": 35, "speed_km_per_s": 4.5, "lifetime_ps": 51, "percent_of_heat": 3.3}, {"branch": 2, "at": "q = (1/7, 0, 1/5)", "equivalent_wavevectors": 8, "frequency_cm-1": 43, "speed_km_per_s": 3.8, "lifetime_ps": 17, "percent_of_heat": 2.9}, {"branch": 1, "at": "q = (1/7, 1/7, 0)", "equivalent_wavevectors": 4, "frequency_cm-1": 54, "speed_km_per_s": 4.4, "lifetime_ps": 21, "percent_of_heat": 2.5}], "heat_capacity_weighted_anharmonic_linewidth_percent_of_frequency": 3.3, "cubic_forces_at_classical_thermal_displacements_percent_of_harmonic": 21, "four_phonon_percent_of_heat_carrying_phonons_scattering": 5, "tunnelling_percent_of_conductivity": 14}, "ground_state": {"method": "r²SCAN+U", "program": "dft", "energy_above_hull_meV_per_atom": 16, "magnetic_order": "ferrimagnetic"}, "notes_on_the_results": {"notes": ["The conductivity would be 5% higher without four-phonon scattering, and unchanged in the relaxation-time approximation.", "Our own correction for the longest sound waves, which phono3py's mesh samples poorly, gives 15% of the conductivity.", "The grains' walls are taken to scatter every phonon. The conductivity in grains includes 1.0 W/(m K) of tunnelling, which was calculated again with the walls' scattering added to the modes' widths. The values by axis within one grain include tunnelling.", "Tunnelling isn't calculated again for the mean values without four-phonon scattering and with one isotope of each element, but is held at 1.0 W/(m K).", "By the fitted force constants, the lowest optical mode at Γ is 132 cm⁻¹, moving the atoms mostly perpendicular to c, with 53% of its kinetic energy on Co, 26% on Mn and 17% on O; and the lowest mode of the waves that double the cell, at Z, is 83 cm⁻¹, moving the atoms mostly perpendicular to c, with 32% of its kinetic energy on Co, 28% on O (14% on O1 and 14% on O2), 28% on Mn and 12% on Al. A mode can be low because its atoms are heavy, so these shares needn't show which atom is held most loosely.", "A separate calculation of its harmonic spectrum, by frozen waves, found no imaginary mode at its own wavevectors."]}, "run_times": {"this_property": ["Drawing of randomly displaced supercells: 3 s on 4 vCPUs (AMD EPYC).", "r²SCAN+U single point, 54 runs (spin-polarised): from 38 s (112 atoms, 4 k-points) to 4.4 min (140 atoms, 12 k-points) on 16 vCPUs, summing to 82 min.", "PBEsol+U single point, 3 runs (28 atoms, spin-polarised): from 22 s (36 k-points) to 45 s (150 k-points) on 4 vCPUs (AMD EPYC), summing to 91 s.", "PBEsol+U single point (28 atoms, 256 k-points, spin-polarised): 27 s on 16 vCPUs (AMD EPYC).", "PBEsol+U search for the lowest filling of the orbitals (28 atoms, 8 k-points, spin-polarised, light settings): 37 s on 4 vCPUs (AMD EPYC).", "PBEsol+U relaxation (28 atoms, 64 k-points, spin-polarised, 6 steps): 40 s on 16 vCPUs (Intel Xeon).", "PBEsol+U single point with band energies, 3 runs (28 atoms, 150 k-points, spin-polarised): from 26 s (bands at 13 k-points) to 35 s (bands at 67 k-points) on 16 vCPUs (AMD EPYC), summing to 88 s.", "PBEsol+U DFPT permittivity and Born charges with their ground state (28 atoms, 150 k-points, further k-points of its own for the field's response, spin-polarised): 2.5 min on 16 vCPUs (AMD EPYC).", "phono3py and FourPhonon, phonon Boltzmann transport with three-phonon scattering and randomly sampled four-phonon processes, after a fit of force constants to given forces (28 atoms, 245 three-phonon q-points): 4.1 min on 16 vCPUs (Intel Xeon).", "Together these used 25 vCPU-hours."]}}